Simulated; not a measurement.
{"title": "CH₃Cl breaking its C–Cl bond, on bare monoclinic HfO₂(-111)", "sort": "an etchant's dissociation", "process": "chemical etching, by neutral molecules or atoms in a vacuum, with no ions, light or solvent", "equation": "the surface + CH₃Cl(g) → CH₃ (on 1 O) + Cl (on 1 Hf)", "notation": "A star marks an atom that is bound to the rest of the solid, a dot a dangling bond, and (g) one molecule or atom in the gas.", "surface": "bare monoclinic HfO₂(-111).", "molecules": ["CH₃Cl, chloromethane"], "series": [{"series": "A molecule breaks one of its bonds on a bare surface (the surface: bare monoclinic HfO₂(-111))", "what_changes": "the etchant", "here": "CH₃Cl"}, {"series": "A molecule breaks one of its bonds on a bare surface (the etchant: CH₃Cl)", "what_changes": "the surface and its site", "here": "bare monoclinic HfO₂(-111)"}], "method": {"slab": "The slab was cut from the bulk crystal, with 3 trilayers, of which the lowest is held. Its back is bare and relaxed. For this record DFT relaxed all but the 36 held atoms of the slab's 108 (Hf₃₆O₇₂), in a periodic cell of 11.87 by 12.09 Å at 114° (1.31 nm²) that is 25 Å high.", "dft": "Plane-wave PAW DFT, with a cutoff of 540 eV (around which the plane waves fade out), the Γ point alone, Gaussian smearing of 0.01 eV and a dipole correction. Each gas is one molecule in a box, at the same cutoff. Structures were converged on r²SCAN+rVV10's own forces, to 0.03 eV/Å unless a doubt says otherwise, by our optimiser, in which a learned potential only chooses the next point. Each energy is then a single point with a search for lower electronic states, magnetic ones included. The values in HSE06-D3(BJ), rev-vdW-DF2, RPBE and ωB97M-V are such single points on r²SCAN+rVV10's structures, and not those methods' own minima or saddles. RPBE has no dispersion term, so can put a state that dispersion binds, as it does a large adsorbed molecule, far too high.", "search": "Paths were searched with the potential PET-MAD (PET-MAD-S 1.6, learned from r²SCAN without spin), with D3(BJ) added. From 15 choices of reacting atoms it relaxed 112 poses with the bonds half made, tried to climb from 16 of them to saddles, and drove the bonds from 10 other starts, and found 22 paths, repeats included. 5 of the lowest paths were then tried in DFT. The record gives one that runs downhill from the gas if there is one, and otherwise the lowest, preferring those without side reactions. Each saddle has a negative curvature in DFT, and was followed down on both sides. A lower path, or another reaction altogether, may exist. Any barrier between the gas and the path's start wasn't searched for in DFT. Beside those counts, a second search from 40 new starts, with another learned potential, offered DFT two further paths. The path that is given came from it. The lowest product was sought from poses of the whole gas, and then by 658 relaxations in another learned potential, with the fragments set down at random sites or as in like cases' products. DFT relaxed 4 of the forms that those searches gave. The times that are listed leave out those searches' runs on the potentials.", "zero_point_terms": "They are harmonic, from the vibrations of 15 atoms at and around the reacting bonds, with all the others held.", "warnings": "The optimiser's points go through the program's interface for dynamics, which can warn of a trajectory's energy whenever the search jumps to an unrelated structure. A real change of electronic state at a given structure shows against its single point, and is then listed as a doubt."}, "known_errors": ["This sort of step hasn't been checked against measurements. Where 17 saddles from the same search were set against experiments, mostly for small molecules on silicon and metals, r²SCAN+rVV10's energy from the gas was off by 0.38 eV on average (70% of their mean size), and too low in 16.", "In a random 44 steps with a whole barrier, a harder search from another seed moved that by a mean 0.04 eV (3%), and lowered no highest saddle by over 0.05 eV, but in two it found only a barrier 0.3 or 0.5 eV (5 or 48%) higher. Of eight with a partial or stray path, it lowered one by 1.05 eV (75% of those barriers' mean). Of 11 with no barrier, it gave a saddle in one. ", "Energies are electronic ones, extrapolated to no smearing, with no zero-point, thermal or entropy terms and no spin–orbit coupling. They hold for this slab and coverage, and the slab's size wasn't varied for this case.", "The usual search tries only some starts, at nearby pairs of sites, so for a dissociation it can miss a much easier route, such as an attack from another side or by a farther atom."], "reacting_bonds": {"mechanism_searched": "One C–Cl bond parts. The halves were drawn towards open atoms of the surface, but are free to end anywhere, or to part further.", "site_and_mechanism": "with Cl drawn to Hf and C to O", "bonds_to_break": ["Cl113–C109"], "pairs_that_the_search_drew_together": ["Hf88–Cl113", "O86–C109"]}, "outcome": "One saddle was found on the path. The lowest product found with no other bond of the gas parted is CH₃ (on 1 O) + Cl (on 2 Hf).", "values": [{"quantity": "barrier", "definition": "The energy of the saddle less that of the path's start.", "eV": {"r²SCAN+rVV10": 1.28, "HSE06-D3(BJ)": 1.43, "rev-vdW-DF2": 1.24, "RPBE": 1.41, "ωB97M-V": 1.46}, "agreement": "The slab's 4 methods with dispersion span 0.22 eV, or 17% of r²SCAN+rVV10's value.", "zero_point_term_to_add_eV": {"r²SCAN+rVV10": -0.03}}, {"quantity": "saddle's energy from the gas", "definition": "The energy of the saddle less that of the reactants apart. It's negative where the saddle lies below the gas's level.", "eV": {"r²SCAN+rVV10": 0.46, "HSE06-D3(BJ)": 0.64, "rev-vdW-DF2": 0.58, "RPBE": 1.51, "ωB97M-V": 0.66}, "agreement": "The slab's 4 methods with dispersion agree on the sign, and span 0.20 eV, or 43% of r²SCAN+rVV10's value. RPBE, without dispersion, has the same sign as r²SCAN+rVV10.", "zero_point_term_to_add_eV": {"r²SCAN+rVV10": 0.02}}, {"quantity": "reverse barrier", "definition": "The energy of the saddle less that of the path's end.", "eV": {"r²SCAN+rVV10": 2.39, "HSE06-D3(BJ)": 2.6, "rev-vdW-DF2": 2.22, "RPBE": 2.23, "ωB97M-V": 2.68}, "agreement": "The slab's 4 methods with dispersion span 0.46 eV, or 19% of r²SCAN+rVV10's value.", "zero_point_term_to_add_eV": {"r²SCAN+rVV10": -0.05}}, {"quantity": "largest rise", "definition": "Each method's own largest rise from one state to a later one, between the reactants and the products, among the states that it calculated. In r²SCAN+rVV10 it's from the path's start to the saddle.", "eV": {"r²SCAN+rVV10": 1.28, "HSE06-D3(BJ)": 1.43, "rev-vdW-DF2": 1.24, "RPBE": 1.51, "ωB97M-V": 1.46}, "agreement": "The slab's 4 methods with dispersion span 0.22 eV, or 17% of r²SCAN+rVV10's value.", "zero_point_term_to_add_eV": {"r²SCAN+rVV10": -0.03}}, {"quantity": "adsorption energy", "definition": "The energy of the path's start less that of the reactants apart. It's negative where the gas binds, before it reacts. Only places near the reacting sites were searched.", "eV": {"r²SCAN+rVV10": -0.82, "HSE06-D3(BJ)": -0.79, "rev-vdW-DF2": -0.66, "RPBE": 0.1, "ωB97M-V": -0.81}, "agreement": "The slab's 4 methods with dispersion agree on the sign, and span 0.16 eV, or 20% of r²SCAN+rVV10's value. RPBE, without dispersion, has the opposite sign to r²SCAN+rVV10.", "zero_point_term_to_add_eV": {"r²SCAN+rVV10": 0.05}}, {"quantity": "reaction energy", "definition": "The energy of the path's end less that of the reactants apart. It's negative where the step releases energy. The product is the minimum in which this path ends, and may not be the lowest.", "eV": {"r²SCAN+rVV10": -1.92, "HSE06-D3(BJ)": -1.97, "rev-vdW-DF2": -1.64, "RPBE": -0.72, "ωB97M-V": -2.03}, "agreement": "The slab's 4 methods with dispersion agree on the sign, and span 0.39 eV, or 20% of r²SCAN+rVV10's value. RPBE, without dispersion, has the same sign as r²SCAN+rVV10.", "zero_point_term_to_add_eV": {"r²SCAN+rVV10": 0.07}}, {"quantity": "reaction energy to the lowest product found", "definition": "The energy of the same bond's splitting, to the lowest product of a separate search over sites and conformers, which a learned potential proposed and DFT relaxed. No path to that product was calculated. This case's series take this value. In it C109 is bonded to H111, H110, H112 and O107; Cl113 is bonded to Hf90 and Hf97.", "eV": {"r²SCAN+rVV10": -1.98, "HSE06-D3(BJ)": -2.01, "rev-vdW-DF2": -1.7, "RPBE": -0.77, "ωB97M-V": -2.08}, "agreement": "The slab's 4 methods with dispersion agree on the sign, and span 0.38 eV, or 19% of r²SCAN+rVV10's value. RPBE, without dispersion, has the same sign as r²SCAN+rVV10."}], "rate_constants": {"about": "log₁₀ of rates in s⁻¹ over one saddle at one site, by harmonic transition-state theory. Each takes its method's energies, and r²SCAN+rVV10's quantum vibrations of the atoms that the zero-point terms cover, with those under 50 cm⁻¹ raised to that. The spread is that of the methods with dispersion. It isn't the whole error, since tunnelling, other paths, anharmonic motion and the other atoms' entropy are left out. None is given where a barrier is too low for the theory, or from a molecule that the method binds by under 3kT. They haven't been checked against measurements, and aren't rates of growth or etching.", "tables": [{"of": "From the gas over the saddle. It's for a free site and an ideal gas at 1 Torr, and holds while adsorbed molecules mostly desorb again. None is given where they would mostly fill the site.", "rates": [{"celsius": 25, "log10_per_second": {"r²SCAN+rVV10": null, "HSE06-D3(BJ)": null, "rev-vdW-DF2": -9.2, "RPBE": -24.9, "ωB97M-V": null}}, {"celsius": 250, "log10_per_second": {"r²SCAN+rVV10": -3.4, "HSE06-D3(BJ)": -5.1, "rev-vdW-DF2": -4.5, "RPBE": -13.5, "ωB97M-V": -5.2}, "spread_in_decades": 1.8}, {"celsius": 600, "log10_per_second": {"r²SCAN+rVV10": -1.2, "HSE06-D3(BJ)": -2.2, "rev-vdW-DF2": -1.9, "RPBE": -7.2, "ωB97M-V": -2.3}, "spread_in_decades": 1.1}]}, {"of": "From the path's start over the saddle. The molecule can desorb instead, so this doesn't rank gases by how readily they react.", "rates": [{"celsius": 25, "log10_per_second": {"r²SCAN+rVV10": -8.8, "HSE06-D3(BJ)": -11.3, "rev-vdW-DF2": -8.2, "RPBE": null, "ωB97M-V": -11.9}, "spread_in_decades": 3.7}, {"celsius": 250, "log10_per_second": {"r²SCAN+rVV10": 0.4, "HSE06-D3(BJ)": -1.0, "rev-vdW-DF2": 0.8, "RPBE": null, "ωB97M-V": -1.3}, "spread_in_decades": 2.1}, {"celsius": 600, "log10_per_second": {"r²SCAN+rVV10": 5.4, "HSE06-D3(BJ)": 4.5, "rev-vdW-DF2": 5.6, "RPBE": null, "ωB97M-V": 4.3}, "spread_in_decades": 1.3}]}, {"of": "Backwards from the path's end over the saddle.", "rates": [{"celsius": 25, "log10_per_second": {"r²SCAN+rVV10": -27.5, "HSE06-D3(BJ)": -31.1, "rev-vdW-DF2": -24.7, "RPBE": -24.9, "ωB97M-V": -32.5}, "spread_in_decades": 7.8}, {"celsius": 250, "log10_per_second": {"r²SCAN+rVV10": -10.4, "HSE06-D3(BJ)": -12.4, "rev-vdW-DF2": -8.8, "RPBE": -8.9, "ωB97M-V": -13.2}, "spread_in_decades": 4.4}, {"celsius": 600, "log10_per_second": {"r²SCAN+rVV10": -1.2, "HSE06-D3(BJ)": -2.5, "rev-vdW-DF2": -0.3, "RPBE": -0.3, "ωB97M-V": -2.9}, "spread_in_decades": 2.6}]}]}, "states": {"about": "All of these are r²SCAN+rVV10's, unless a key names another method. An atom's number is its place in the cell, and a bonded neighbour is any atom within about 1.3 times the sum of the covalent radii, which at a saddle can be a mere contact. Energies count from the surface before the step, with any arriving gas far away. An imaginary wavenumber is from DFT's curvature along a direction that the optimiser's model gave, so its size is a lower limit. Stiff vibrations are the harmonic ones above 1300 cm⁻¹, of the atoms around the reacting bonds alone. A slab's gap and edges are those of the whole thin slab at its k-points, surface states and underside included, so they aren't the material's own. Where a molecule has no bound empty level, its LUMO is a state of its box. The dipole is the whole cell's, and is positive where its positive end is on top.", "in_order": [{"state": "the surface before the step", "is": "a minimum", "bonded_neighbours_Å": {"O86": "Hf83 2.07, Hf93 2.10, Hf88 2.13", "Hf88": "O96 2.05, O67 2.09, O77 2.10, O101 2.11, O79 2.11, O86 2.13"}, "bader_charges_e": {"O86": -1.36, "Hf88": 2.69}, "gap_eV": {"r²SCAN+rVV10": 4.56, "HSE06-D3(BJ)": 5.67}, "band_edges_from_the_vacuum_eV": {"r²SCAN+rVV10": {"highest_filled": -6.86, "lowest_empty": -2.3}, "HSE06-D3(BJ)": {"highest_filled": -7.54, "lowest_empty": -1.87}}, "dipole_e_Å": 0.0}, {"state": "the arriving gas", "is": "a molecule of CH₃Cl", "lengths_Å": {"Cl113–C109": 1.78}, "stiff_vibrations_per_cm": [1375, 1478, 1479, 3071, 3168, 3169], "bonded_neighbours_Å": {"C109": "H112 1.09, H111 1.09, H110 1.09, Cl113 1.78", "Cl113": "C109 1.78"}, "bader_charges_e": {"C109": 0.17, "Cl113": -0.3}, "homo_lumo_gap_eV": {"r²SCAN+rVV10": 7.02, "HSE06-D3(BJ)": 7.53}}, {"state": "the path's start", "is": "a minimum", "energy_eV": -0.82, "lengths_Å": {"Cl113–C109": 1.8, "Hf88–Cl113": 2.79, "O86–C109": 3.12}, "stiff_vibrations_per_cm": [1364, 1477, 1489, 3009, 3123, 3164], "bonded_neighbours_Å": {"O86": "Hf83 2.07, Hf93 2.08, Hf88 2.16", "Hf88": "O96 2.05, O77 2.10, O79 2.11, O67 2.14, O101 2.15, O86 2.16, Cl113 2.79", "C109": "H112 1.09, H111 1.09, H110 1.09, Cl113 1.80", "Cl113": "C109 1.80, Hf88 2.79"}, "bader_charges_e": {"O86": -1.35, "Hf88": 2.69, "C109": 0.09, "Cl113": -0.32, "sum over the atoms from the gas": 0.03}, "gap_eV": {"r²SCAN+rVV10": 4.55, "HSE06-D3(BJ)": 5.68}, "dipole_e_Å": 0.34}, {"state": "the saddle", "is": "a saddle", "energy_eV": 0.46, "lengths_Å": {"Cl113–C109": 2.3, "Hf88–Cl113": 2.7, "O86–C109": 2.82}, "imaginary_wavenumber_per_cm": 529, "stiff_vibrations_per_cm": [1365, 1467, 3126, 3289, 3451], "bonded_neighbours_Å": {"O86": "Hf83 2.07, Hf93 2.08, Hf88 2.17", "Hf88": "O96 2.05, O77 2.12, O79 2.12, O101 2.15, O86 2.17, O67 2.22, Cl113 2.70", "C109": "H110 1.06, H112 1.07, H111 1.08", "Cl113": "Hf88 2.70"}, "bader_charges_e": {"O86": -1.35, "Hf88": 2.7, "C109": 0.11, "Cl113": -0.56, "sum over the atoms from the gas": -0.12}, "gap_eV": {"r²SCAN+rVV10": 3.99, "HSE06-D3(BJ)": 5.07}, "dipole_e_Å": 0.1}, {"state": "the path's end", "is": "a minimum", "energy_eV": -1.92, "lengths_Å": {"Cl113–C109": 3.49, "Hf88–Cl113": 2.53, "O86–C109": 3.89}, "stiff_vibrations_per_cm": [1473, 1487, 1496, 2991, 3064, 3094], "bonded_neighbours_Å": {"O86": "Hf83 2.04, Hf93 2.05, Hf88 2.21", "Hf88": "O96 2.05, O77 2.13, O79 2.14, O101 2.17, O86 2.21, O67 2.22, Cl113 2.53", "C109": "H112 1.09, H110 1.09, H111 1.10, O107 1.43", "Cl113": "Hf88 2.53"}, "bader_charges_e": {"O86": -1.34, "Hf88": 2.69, "C109": 0.54, "Cl113": -0.73, "sum over the atoms from the gas": -0.15}, "gap_eV": {"r²SCAN+rVV10": 4.52, "HSE06-D3(BJ)": 5.61}, "dipole_e_Å": 0.05, "other_bonds_since_the_reactants": "O107–C109 formed"}]}, "structures": {"about": "Positions in Å of the reacting groups and the atoms that hold them, with the vacuum along +z. The minima and saddles are r²SCAN+rVV10's. The slab is periodic in its plane, so two bonded atoms may be printed a cell apart.", "the path's start": "O67 1.62 5.60 11.29; O77 3.23 7.24 12.65; O79 2.42 3.70 12.85; Hf83 2.08 9.14 13.32; O86 0.84 7.50 13.47; Hf88 2.01 5.69 13.39; Hf93 -1.15 6.91 13.58; O96 0.08 5.17 13.82; O101 3.96 5.24 14.17; O107 0.98 9.91 14.77; C109 0.57 7.15 16.57; H110 0.51 8.08 16.00; H111 -0.24 6.45 16.35; H112 0.63 7.34 17.63; Cl113 2.10 6.33 16.10", "the saddle": "O67 1.62 5.60 11.29; O77 3.21 7.25 12.66; O79 2.42 3.70 12.87; Hf83 2.11 9.13 13.25; O86 0.83 7.51 13.46; Hf88 2.02 5.69 13.47; Hf93 -1.16 6.88 13.55; O96 0.05 5.15 13.71; O101 4.02 5.23 14.10; O107 1.02 9.96 14.80; C109 1.38 8.33 16.10; H110 0.60 7.98 15.48; H111 1.15 8.64 17.11; H112 2.39 8.50 15.77; Cl113 1.99 6.11 16.14", "the path's end": "O67 1.63 5.60 11.28; O77 3.25 7.27 12.63; O79 2.41 3.70 12.86; Hf83 2.17 9.07 13.22; O86 0.81 7.55 13.29; Hf88 2.05 5.72 13.46; Hf93 -1.13 6.92 13.56; O96 0.10 5.20 13.83; O101 4.08 5.18 14.00; O107 1.03 9.90 14.82; C109 1.39 10.09 16.18; H110 0.79 9.42 16.82; H111 1.21 11.13 16.48; H112 2.44 9.84 16.32; Cl113 2.44 6.80 15.72"}, "run_times": ["search for the step's paths with the learned potential PET-MAD and D3(BJ) (113 atoms): 1,567 s on 16 vCPUs (AMD EPYC).", "starts for a second search with the learned potential PET-MAD and D3(BJ) (113 atoms): 219 s on 8 vCPUs (Intel Xeon).", "searches for saddles and their ends with a learned potential, and not DFT (113 atoms): 50 s on one shared H100.", "single points on a second search's paths with the learned potential PET-MAD and D3(BJ) (113 atoms): 89 s on 4 vCPUs (AMD EPYC).", "r²SCAN+rVV10 relaxation, with the learned potential PET-MAD choosing the steps, 8 runs (108 to 113 atoms): 38 to 292 s each on 16 vCPUs (AMD EPYC, AMD EPYC 9755, Intel Xeon Platinum 8488C).", "r²SCAN+rVV10 single point, with a search for lower electronic states, 11 runs (108 to 113 atoms): 95 to 347 s each on 16 vCPUs (AMD EPYC, AMD EPYC 9755).", "r²SCAN+rVV10 relaxation of a molecule in the DFT code, with the learned potential PET-MAD choosing the steps (5 atoms): 13 s on 8 vCPUs (AMD EPYC).", "r²SCAN+rVV10 single point of a molecule in the DFT code, with a search for lower electronic states (5 atoms): 18 s on 8 vCPUs (AMD EPYC).", "r²SCAN+rVV10 search for saddles and their ends in the DFT code, with the learned potential PET-MAD choosing the steps (113 atoms): 1,045 s on 16 vCPUs (AMD EPYC).", "rev-vdW-DF2 single point, with a search for lower electronic states, 2 runs (108 to 113 atoms): 42 to 108 s each on 16 vCPUs (AMD EPYC, AMD EPYC 9755).", "RPBE single point, with a search for lower electronic states, 2 runs (108 to 113 atoms): 33 to 90 s each on 16 vCPUs (AMD EPYC, AMD EPYC 9755).", "HSE06-D3(BJ) single point, with a search for lower electronic states (113 atoms): 22 s on one H100.", "ωB97M-V single point, with a search for lower electronic states (113 atoms): 52 s on one H100.", "rev-vdW-DF2 single point of a molecule in the DFT code, with a search for lower electronic states (5 atoms): 14 s on 8 vCPUs (AMD EPYC).", "RPBE single point of a molecule in the DFT code, with a search for lower electronic states (5 atoms): 7 s on 8 vCPUs (AMD EPYC).", "HSE06-D3(BJ) single point of a molecule in the DFT code, with a search for lower electronic states (5 atoms): 18 s on 8 vCPUs (AMD EPYC).", "ωB97M-V single point of a molecule in the DFT code, with a search for lower electronic states (5 atoms): 40 s on 8 vCPUs (AMD EPYC).", "HSE06-D3(BJ) single point, with a search for lower electronic states (108 atoms): 18 s on one H200.", "ωB97M-V single point, with a search for lower electronic states (108 atoms): 49 s on one H200.", "rev-vdW-DF2 single points on 3 structures in the DFT code, with a search for lower electronic states (113 atoms): 221 s on 16 vCPUs (AMD EPYC).", "RPBE single points on 3 structures in the DFT code, with a search for lower electronic states (113 atoms): 174 s on 16 vCPUs (AMD EPYC).", "HSE06-D3(BJ) single points on 3 structures in the DFT code, with a search for lower electronic states (113 atoms): 55 s on one H200.", "ωB97M-V single points on 3 structures in the DFT code, with a search for lower electronic states (113 atoms): 183 s on one H200.", "r²SCAN+rVV10 force constants by finite differences in the DFT code, 4 runs (108 to 113 atoms): 971 to 1,964 s each on 16 vCPUs (AMD EPYC 9755, Intel Xeon 6975P-C).", "r²SCAN+rVV10 force constants by finite differences in the DFT code (5 atoms): 79 s on 8 vCPUs (AMD EPYC)."]}